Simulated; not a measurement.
{"material": "LaIr₂ on InGaP₂(001)", "family": "metallic compounds on III–V and II–VI semiconductors", "design": {"semiconductor": "InGaP2", "face": "(001)", "contact": "LaIr2"}, "name": "LaIr₂ on InGaP₂(001)", "semiconductor": "InGaP2", "semiconductor_face": "(001)", "contact": "LaIr2", "contact_structure": "relaxed from COD 2310884", "contact_space_group": "Fd-3m", "spin": "none, so any magnetic order is left out", "terminating_element": null, "segregated_element": null, "method": "Periodic cells of alternating semiconductor and contact, each with two interfaces and its own orientation of the contact, which takes the strain. The learned potential PET-MAD chose each cell's endings and arrangement. Our DFT code then relaxed all but the semiconductor's middle in r²SCAN (PAW, 480 eV). A barrier joins r²SCAN's Fermi level to the bulk's HSE06 band edges through the electrostatic potential in that middle, with spin–orbit coupling in the valence edge. It and the interface energy are means of the cell's two interfaces. The interface energy is against the bulk semiconductor and the strained contact, whose strain energy is the learned potential's, at the chemical potentials given, which are in the middle of any range that is left free, and against the pure element for any added atoms. That with no reservoir has each cell at the potentials that favour it least, of those that the two crystals allow with the difference between the two mixed elements held as given. A relaxation has settled once its forces are under 0.12 eV/Å and the next step promises under 0.03 eV, or once they are under 0.35 eV/Å and two steps have gained under 0.03 eV.", "check_against_measurements": {"summary": "This method failed its comparison with measurements on such contacts. Against 47 published barriers of cleanly laid contacts on III–V crystals, nearly all pure metals and two on an antimony-covered face, it was 0.30 eV off (root mean square), and 0.19 eV too low on average. The difference between two contacts on one crystal was 0.22 eV off, which is worse than the 0.17 eV of predicting none, though the difference between two semiconductors under one metal did beat that. These compounds, the ordered alloys and interface energies are unchecked. So these values are this method's, and aren't known to be a real contact's.", "properties": {}}, "notes": ["every interface is clean and at 0 K; the search lets the outer 3 to 4 Å of each crystal mix, which for a reactive metal can take up most or all of the contact, as that may be only 11 Å thick", "the search is short and can miss the lowest arrangement, and the barriers have no image lowering or band bending", "the k-mesh is shifted to leave out the zone's centre, so states at a band's very edge aren't sampled; a negative barrier means that the Fermi level lies in the band, and its size is rough", "VASP supplied the band edges' small steps from the k-mesh to the true extrema, and the spin–orbit shift", "the two mixed elements' chemical potentials differ as the energies of formation of InP and GaP do, or as nearly as the contact allows", "InGaP₂ is an ordered crystal, which stands for the alloy with equal parts"], "caution": "Some of these results are doubtful; see the notes after them.", "electron_barrier_eV": 0.75, "hole_barrier_eV": 0.99, "hse06_band_gap_eV": 1.73, "interface_energy_J_per_m2": -0.19, "interface_energy_with_no_reservoir_J_per_m2": 0.37, "values_are": "means over the cells", "cells_without_a_result": 0, "barrier_standard_error_eV": 0.14, "barrier_standard_error_is": "from the difference between a cell's two interfaces", "chemical_potentials_against_the_elements_eV": {"In": -0.35, "Ga": -0.64, "P": -0.35, "La": -1.18, "Ir": -0.59}, "cells": [{"contact_face": "(100)", "contact_strains_percent": [3.9, 3.9], "area_angstrom2": 64.1, "formula": "Ga16In15Ir24La16P35", "electron_barrier_eV": 0.51, "hole_barrier_eV": 1.22, "interface_energy_J_per_m2": -0.43, "rough_electron_barriers_at_the_semiconductors_upper_and_lower_faces_from_the_field_in_its_middle_eV": [0.34, 0.68], "k_mesh": [4, 4, 1], "largest_force_eV_per_angstrom": 0.067, "relaxation_settled": true, "thickest_mixed_layer_angstrom": 3.2, "contact_atoms": 40, "contact_atoms_over_3.6_angstrom_from_the_semiconductors": 20, "structure_from_the_learned_potential": {"lattice_angstrom": [[8.004, 0.0, 0.0], [0.0, 8.004, 0.0], [0.201, -1.754, 36.608]], "species": ["Ir", "Ir", "Ir", "Ir", "La", "La", "Ir", "Ir", "Ir", "Ir", "P", "La", "P", "P", "P", "La", "In", "In", "La", "In", "P", "P", "P", "P", "Ga", "Ga", "Ga", "Ga", "P", "P", "P", "P", "In", "In", "In", "In", "P", "P", "P", "P", "Ga", "Ga", "Ga", "Ga", "P", "P", "P", "P", "In", "In", "In", "In", "P", "P", "P", "P", "Ga", "Ga", "Ga", "Ga", "P", "P", "P", "P", "In", "In", "In", "In", "P", "P", "P", "P", "Ga", "Ga", "Ga", "Ga", "La", "La", "P", "P", "P", "La", "Ir", "Ir", "Ir", "Ir", "La", "La", "Ir", "Ir", "Ir", "Ir", "La", "La", "Ir", "Ir", "Ir", "Ir", "La", "La", "Ir", "Ir", "Ir", "Ir", "La", "La"], "cartesian_positions_angstrom": [[7.853, 7.9, -15.499], [3.751, 3.977, -15.46], [1.824, 5.91, -15.447], [5.832, 1.811, -15.342], [0.429, 2.851, -14.543], [4.805, 7.14, -14.253], [7.781, 5.998, -13.695], [3.689, 2.0, -13.569], [1.699, 7.856, -13.483], [5.634, 3.975, -13.436], [5.887, 1.777, -12.944], [2.577, 4.722, -12.818], [1.859, 1.854, -12.229], [6.329, 5.585, -12.03], [2.768, 7.188, -11.46], [7.882, 7.899, -11.044], [4.79, 0.261, -10.362], [2.031, 2.649, -9.75], [5.922, 3.956, -9.681], [2.095, 5.507, -9.565], [7.875, 2.022, -8.496], [7.867, 6.008, -8.453], [4.06, 2.025, -8.327], [4.207, 5.986, -8.293], [-0.038, 0.014, -7.104], [0.036, 4.008, -7.055], [4.006, 8.005, -6.987], [3.997, 4.026, -6.923], [6.018, 0.012, -5.714], [6.046, 3.991, -5.703], [1.965, 8.004, -5.751], [1.983, 4.001, -5.705], [6.003, 6.003, -4.164], [6.003, 2.001, -4.164], [2.001, 6.003, -4.164], [2.001, 2.001, -4.164], [8.004, 6.003, -2.616], [0.0, 2.001, -2.616], [4.002, 6.003, -2.616], [4.002, 2.001, -2.616], [0.0, 0.0, -1.308], [0.0, 4.002, -1.308], [4.002, 8.004, -1.308], [4.002, 4.002, -1.308], [6.003, 0.0, 0.0], [6.003, 4.002, 0.0], [2.001, 8.004, 0.0], [2.001, 4.002, 0.0], [6.003, 6.003, 1.549], [6.003, 2.001, 1.549], [2.001, 6.003, 1.549], [2.001, 2.001, 1.549], [8.004, 6.003, 3.098], [0.0, 2.001, 3.098], [4.002, 6.003, 3.098], [4.002, 2.001, 3.098], [0.0, 0.0, 4.406], [0.0, 4.002, 4.406], [4.002, 8.004, 4.406], [4.002, 4.002, 4.406], [6.006, 0.003, 5.747], [6.017, 3.979, 5.738], [1.995, 8.022, 5.705], [1.993, 3.977, 5.695], [1.992, 5.997, 7.18], [1.955, 2.002, 7.268], [6.018, 5.988, 7.264], [6.022, 1.995, 7.325], [3.96, 5.964, 8.804], [3.968, 2.027, 8.854], [0.051, 6.014, 8.858], [0.013, 2.0, 8.971], [3.185, 3.998, 10.033], [0.881, -0.006, 10.114], [3.509, 0.007, 10.135], [0.718, 4.034, 10.16], [6.052, 6.0, 11.045], [5.839, 2.019, 11.485], [7.85, 7.939, 12.31], [3.823, 4.109, 12.335], [0.02, 4.076, 12.507], [2.898, 7.239, 13.06], [0.025, 6.088, 13.662], [5.922, 0.164, 13.73], [2.014, 4.272, 13.78], [4.028, 2.242, 13.815], [0.723, 1.66, 14.542], [5.331, 5.028, 14.705], [3.94, 0.178, 15.596], [1.987, 6.214, 15.684], [5.902, 2.112, 15.704], [0.065, 4.312, 15.805], [7.04, 7.277, 16.564], [3.001, 3.212, 16.587], [7.992, 2.17, 17.444], [4.032, 6.161, 17.412], [1.914, 0.264, 17.388], [5.955, 4.201, 17.473], [1.031, 5.212, 18.453], [4.905, 1.155, 18.405], [7.972, 0.218, 19.338], [4.042, 4.265, 19.416], [1.939, 2.123, 19.39], [5.912, 6.203, 19.38], [2.951, 7.223, 20.278], [6.861, 3.249, 20.202]]}, "structure_relaxed_in_r2scan": {"lattice_angstrom": [[8.004, 0.0, 0.0], [0.0, 8.004, 0.0], [0.224, -1.742, 36.604]], "species": ["Ir", "Ir", "Ir", "Ir", "La", "La", "Ir", "Ir", "Ir", "Ir", "P", "La", "P", "P", "P", "La", "In", "In", "La", "In", "P", "P", "P", "P", "Ga", "Ga", "Ga", "Ga", "P", "P", "P", "P", "In", "In", "In", "In", "P", "P", "P", "P", "Ga", "Ga", "Ga", "Ga", "P", "P", "P", "P", "In", "In", "In", "In", "P", "P", "P", "P", "Ga", "Ga", "Ga", "Ga", "P", "P", "P", "P", "In", "In", "In", "In", "P", "P", "P", "P", "Ga", "Ga", "Ga", "Ga", "La", "La", "P", "P", "P", "La", "Ir", "Ir", "Ir", "Ir", "La", "La", "Ir", "Ir", "Ir", "Ir", "La", "La", "Ir", "Ir", "Ir", "Ir", "La", "La", "Ir", "Ir", "Ir", "Ir", "La", "La"], "cartesian_positions_angstrom": [[7.838, 7.9, -15.537], [3.754, 3.975, -15.45], [1.824, 5.928, -15.463], [5.819, 1.801, -15.364], [0.432, 2.8, -14.49], [4.779, 7.125, -14.223], [7.769, 6.008, -13.74], [3.734, 1.966, -13.488], [1.675, 7.895, -13.541], [5.629, 3.975, -13.476], [5.958, 1.775, -12.996], [2.549, 4.69, -12.843], [1.841, 1.856, -12.193], [6.326, 5.604, -12.059], [2.76, 7.158, -11.522], [7.889, 7.907, -11.072], [4.724, 0.514, -10.658], [1.996, 2.634, -9.714], [5.972, 3.962, -9.774], [2.102, 5.506, -9.569], [7.843, 2.003, -8.464], [7.86, 5.997, -8.438], [4.082, 2.032, -8.347], [4.239, 5.965, -8.317], [-0.03, -0.005, -7.081], [0.019, 3.999, -7.037], [4.016, 7.988, -7.046], [4.005, 4.036, -6.938], [6.006, 0.009, -5.712], [6.035, 3.993, -5.685], [1.988, 8.003, -5.754], [1.986, 3.998, -5.698], [6.003, 6.003, -4.164], [6.003, 2.001, -4.164], [2.001, 6.003, -4.164], [2.001, 2.001, -4.164], [8.004, 6.003, -2.616], [0.0, 2.001, -2.616], [4.002, 6.003, -2.616], [4.002, 2.001, -2.616], [0.0, 0.0, -1.308], [0.0, 4.002, -1.308], [4.002, 8.004, -1.308], [4.002, 4.002, -1.308], [6.003, 0.0, 0.0], [6.003, 4.002, 0.0], [2.001, 8.004, 0.0], [2.001, 4.002, 0.0], [6.003, 6.003, 1.549], [6.003, 2.001, 1.549], [2.001, 6.003, 1.549], [2.001, 2.001, 1.549], [8.004, 6.003, 3.098], [0.0, 2.001, 3.098], [4.002, 6.003, 3.098], [4.002, 2.001, 3.098], [0.0, 0.0, 4.406], [0.0, 4.002, 4.406], [4.002, 8.004, 4.406], [4.002, 4.002, 4.406], [6.007, 0.008, 5.746], [6.014, 3.971, 5.736], [1.994, 8.022, 5.703], [1.989, 3.988, 5.699], [1.995, 6.004, 7.204], [1.954, 2.006, 7.27], [6.018, 5.982, 7.267], [6.026, 1.993, 7.346], [3.964, 5.958, 8.799], [3.954, 2.0, 8.845], [0.048, 6.018, 8.873], [0.03, 2.003, 8.97], [3.208, 3.982, 10.037], [0.868, 0.006, 10.123], [3.527, -0.015, 10.141], [0.736, 4.033, 10.177], [6.054, 6.036, 11.077], [5.861, 2.026, 11.5], [7.846, 7.957, 12.344], [3.86, 4.133, 12.339], [-0.022, 4.082, 12.505], [2.884, 7.259, 13.09], [0.044, 6.092, 13.696], [5.953, 0.232, 13.805], [2.019, 4.286, 13.772], [4.061, 2.284, 13.86], [0.701, 1.69, 14.505], [5.364, 5.025, 14.674], [3.98, 0.208, 15.654], [2.006, 6.25, 15.671], [5.906, 2.132, 15.766], [0.068, 4.306, 15.796], [7.035, 7.258, 16.558], [2.977, 3.2, 16.585], [8.006, 2.167, 17.456], [4.066, 6.142, 17.386], [1.9, 0.272, 17.371], [5.949, 4.211, 17.476], [1.041, 5.222, 18.436], [4.94, 1.181, 18.436], [8.004, 0.238, 19.328], [4.091, 4.278, 19.437], [1.94, 2.128, 19.408], [5.922, 6.187, 19.389], [3.002, 7.243, 20.267], [6.922, 3.214, 20.236]]}}, {"contact_face": "(111)", "contact_strains_percent": [3.9, 0.0], "area_angstrom2": 80.1, "formula": "Ga20In20Ir31La18P46", "electron_barrier_eV": 0.85, "hole_barrier_eV": 0.88, "interface_energy_J_per_m2": -0.04, "rough_electron_barriers_at_the_semiconductors_upper_and_lower_faces_from_the_field_in_its_middle_eV": [0.5, 1.2], "k_mesh": [6, 2, 1], "largest_force_eV_per_angstrom": 0.065, "relaxation_settled": true, "thickest_mixed_layer_angstrom": 0.7, "contact_atoms": 49, "contact_atoms_over_3.6_angstrom_from_the_semiconductors": 27, "structure_from_the_learned_potential": {"lattice_angstrom": [[4.002, 4.002, 0.0], [-12.006, 8.004, 0.0], [2.23, -0.303, 36.945]], "species": ["La", "La", "La", "Ir", "Ir", "Ir", "La", "La", "La", "P", "P", "P", "P", "Ir", "P", "Ir", "Ir", "Ir", "Ir", "P", "In", "In", "In", "In", "In", "P", "P", "P", "P", "P", "Ga", "Ga", "Ga", "Ga", "Ga", "P", "P", "P", "P", "P", "In", "In", "In", "In", "In", "P", "P", "P", "P", "P", "Ga", "Ga", "Ga", "Ga", "Ga", "P", "P", "P", "P", "P", "In", "In", "In", "In", "In", "P", "P", "P", "P", "P", "Ga", "Ga", "Ga", "Ga", "Ga", "P", "P", "P", "P", "P", "In", "In", "In", "In", "In", "P", "P", "P", "P", "P", "Ga", "Ga", "Ga", "Ga", "Ga", "P", "P", "P", "P", "P", "La", "La", "La", "La", "Ir", "La", "Ir", "La", "Ir", "Ir", "Ir", "Ir", "Ir", "Ir", "Ir", "Ir", "Ir", "La", "La", "La", "Ir", "Ir", "Ir", "La", "La", "La", "Ir", "Ir", "Ir", "Ir", "Ir", "Ir", "Ir", "Ir", "Ir"], "cartesian_positions_angstrom": [[-3.308, 3.369, -15.376], [-9.868, 10.029, -15.406], [-4.631, 8.766, -15.184], [-1.007, 1.23, -14.844], [-7.608, 7.831, -14.552], [-2.497, 6.472, -14.656], [-0.088, 4.338, -14.236], [-5.426, 5.568, -13.876], [-6.749, 10.926, -13.605], [-2.523, 4.845, -12.788], [-3.513, 7.789, -12.537], [2.508, 4.166, -12.805], [0.016, 1.7, -12.736], [-8.054, 6.079, -12.318], [-8.21, 8.405, -12.379], [-2.21, 2.418, -12.46], [-9.824, 10.016, -12.344], [-5.914, 8.022, -12.127], [-1.416, 6.816, -12.152], [-3.63, 3.827, -11.181], [-6.116, 6.337, -10.09], [-5.808, 9.696, -10.036], [-2.061, 1.57, -9.85], [-2.073, 6.02, -9.755], [2.002, 2.62, -9.752], [-7.878, 10.02, -8.443], [-7.956, 6.006, -8.33], [-4.149, 6.029, -8.359], [-0.023, 2.017, -8.32], [-0.03, 5.948, -8.241], [-7.986, 8.049, -7.067], [-4.045, 4.003, -7.036], [-4.01, 8.008, -7.014], [0.082, -0.01, -7.06], [-0.03, 3.97, -6.949], [-9.961, 8.011, -5.72], [-2.02, 8.002, -5.705], [-6.005, 8.013, -5.717], [2.044, 3.987, -5.728], [-2.05, 4.003, -5.699], [-6.003, 10.005, -4.164], [-2.001, 6.003, -4.164], [-6.003, 6.003, -4.164], [2.001, 2.001, -4.164], [-2.001, 2.001, -4.164], [-8.004, 6.003, -2.616], [0.0, 6.003, -2.616], [-4.002, 6.003, -2.616], [-8.004, 10.005, -2.616], [0.0, 2.001, -2.616], [-8.004, 8.004, -1.308], [-4.002, 4.002, -1.308], [-4.002, 8.004, -1.308], [0.0, 0.0, -1.308], [0.0, 4.002, -1.308], [-10.005, 8.004, 0.0], [-2.001, 8.004, 0.0], [-6.003, 8.004, 0.0], [2.001, 4.002, 0.0], [-2.001, 4.002, 0.0], [-6.003, 10.005, 1.549], [-2.001, 6.003, 1.549], [-6.003, 6.003, 1.549], [2.001, 2.001, 1.549], [-2.001, 2.001, 1.549], [-8.004, 6.003, 3.098], [0.0, 6.003, 3.098], [-4.002, 6.003, 3.098], [-8.004, 10.005, 3.098], [0.0, 2.001, 3.098], [-8.004, 8.004, 4.406], [-4.002, 4.002, 4.406], [-4.002, 8.004, 4.406], [0.0, 0.0, 4.406], [0.0, 4.002, 4.406], [-10.0, 8.004, 5.712], [-2.005, 7.996, 5.722], [-6.001, 7.997, 5.739], [2.002, 3.998, 5.712], [-2.002, 3.993, 5.711], [-6.011, 10.019, 7.26], [-1.984, 5.989, 7.255], [-6.002, 5.986, 7.273], [1.968, 1.999, 7.253], [-1.992, 1.996, 7.254], [-8.026, 10.096, 8.802], [-3.987, 5.89, 8.823], [-8.014, 6.007, 8.846], [0.012, 5.928, 8.811], [-0.012, 2.025, 8.829], [-3.973, 7.898, 10.039], [-8.051, 8.126, 10.05], [-3.873, 3.84, 10.151], [3.853, 4.081, 10.168], [0.043, 3.99, 10.199], [-6.016, 8.001, 11.484], [-1.952, 7.859, 11.467], [-10.091, 8.153, 11.481], [-1.904, 3.853, 11.615], [1.947, 4.049, 11.662], [-8.079, 6.046, 12.376], [-3.679, 5.692, 12.822], [-8.129, 10.108, 12.993], [0.006, 1.996, 13.184], [-6.23, 4.232, 13.704], [0.115, 5.926, 13.641], [-9.871, 7.849, 13.76], [-5.645, 7.61, 14.542], [-4.737, 4.865, 15.714], [-2.866, 6.756, 15.726], [-8.126, 8.124, 15.746], [-6.072, 10.161, 15.77], [0.462, 3.681, 15.557], [-1.629, 1.573, 15.575], [-2.13, 4.137, 15.683], [-7.411, 5.404, 15.827], [-8.786, 10.885, 15.697], [-0.179, 6.183, 17.278], [-10.794, 8.873, 16.81], [-5.418, 7.446, 17.685], [2.043, 4.011, 17.791], [-8.497, 6.567, 17.983], [-3.206, 5.186, 17.922], [-1.014, 3.026, 18.325], [-7.729, 9.796, 18.344], [-6.346, 4.364, 18.49], [1.613, 2.415, 19.884], [-4.991, 9.132, 20.283], [-3.73, 3.728, 20.183], [-0.343, 0.446, 19.895], [-7.048, 7.08, 20.296], [-1.73, 5.678, 20.112], [0.939, 5.045, 20.1], [-9.694, 7.745, 20.069], [-4.341, 6.367, 20.157]]}, "structure_relaxed_in_r2scan": {"lattice_angstrom": [[4.002, 4.002, 0.0], [-12.006, 8.004, 0.0], [2.222, -0.291, 36.888]], "species": ["La", "La", "La", "Ir", "Ir", "Ir", "La", "La", "La", "P", "P", "P", "P", "Ir", "P", "Ir", "Ir", "Ir", "Ir", "P", "In", "In", "In", "In", "In", "P", "P", "P", "P", "P", "Ga", "Ga", "Ga", "Ga", "Ga", "P", "P", "P", "P", "P", "In", "In", "In", "In", "In", "P", "P", "P", "P", "P", "Ga", "Ga", "Ga", "Ga", "Ga", "P", "P", "P", "P", "P", "In", "In", "In", "In", "In", "P", "P", "P", "P", "P", "Ga", "Ga", "Ga", "Ga", "Ga", "P", "P", "P", "P", "P", "In", "In", "In", "In", "In", "P", "P", "P", "P", "P", "Ga", "Ga", "Ga", "Ga", "Ga", "P", "P", "P", "P", "P", "La", "La", "La", "La", "Ir", "La", "Ir", "La", "Ir", "Ir", "Ir", "Ir", "Ir", "Ir", "Ir", "Ir", "Ir", "La", "La", "La", "Ir", "Ir", "Ir", "La", "La", "La", "Ir", "Ir", "Ir", "Ir", "Ir", "Ir", "Ir", "Ir", "Ir"], "cartesian_positions_angstrom": [[-3.289, 3.33, -15.332], [-9.879, 10.004, -15.335], [-4.58, 8.752, -15.087], [-0.974, 1.217, -14.792], [-7.543, 7.852, -14.556], [-2.474, 6.438, -14.646], [-0.076, 4.358, -14.154], [-5.375, 5.496, -13.801], [-6.773, 10.943, -13.476], [-2.508, 4.902, -12.764], [-3.496, 7.742, -12.477], [2.514, 4.18, -12.718], [0.021, 1.702, -12.675], [-8.058, 6.042, -12.348], [-8.211, 8.362, -12.398], [-2.228, 2.477, -12.453], [-9.79, 9.995, -12.366], [-5.917, 7.992, -12.158], [-1.386, 6.821, -12.104], [-3.652, 3.908, -11.185], [-6.086, 6.322, -10.091], [-5.836, 9.628, -10.026], [-2.099, 1.53, -9.842], [-2.089, 5.992, -9.734], [2.007, 2.639, -9.748], [-7.889, 10.018, -8.435], [-7.962, 5.998, -8.354], [-4.158, 6.022, -8.335], [-0.033, 2.02, -8.342], [-0.039, 5.964, -8.228], [-7.995, 8.041, -7.079], [-4.047, 4.007, -7.019], [-4.018, 8.01, -7.016], [0.069, -0.005, -7.069], [-0.02, 3.965, -6.959], [-9.97, 8.012, -5.724], [-2.029, 8.004, -5.701], [-6.016, 8.013, -5.717], [2.042, 3.989, -5.72], [-2.041, 4.003, -5.697], [-6.003, 10.005, -4.164], [-2.001, 6.003, -4.164], [-6.003, 6.003, -4.164], [2.001, 2.001, -4.164], [-2.001, 2.001, -4.164], [-8.004, 6.003, -2.616], [0.0, 6.003, -2.616], [-4.002, 6.003, -2.616], [-8.004, 10.005, -2.616], [0.0, 2.001, -2.616], [-8.004, 8.004, -1.308], [-4.002, 4.002, -1.308], [-4.002, 8.004, -1.308], [0.0, 0.0, -1.308], [0.0, 4.002, -1.308], [-10.005, 8.004, 0.0], [-2.001, 8.004, 0.0], [-6.003, 8.004, 0.0], [2.001, 4.002, 0.0], [-2.001, 4.002, 0.0], [-6.003, 10.005, 1.549], [-2.001, 6.003, 1.549], [-6.003, 6.003, 1.549], [2.001, 2.001, 1.549], [-2.001, 2.001, 1.549], [-8.004, 6.003, 3.098], [0.0, 6.003, 3.098], [-4.002, 6.003, 3.098], [-8.004, 10.005, 3.098], [0.0, 2.001, 3.098], [-8.004, 8.004, 4.406], [-4.002, 4.002, 4.406], [-4.002, 8.004, 4.406], [0.0, 0.0, 4.406], [0.0, 4.002, 4.406], [-10.004, 8.002, 5.712], [-2.002, 7.992, 5.72], [-6.004, 7.997, 5.737], [2.001, 4.002, 5.713], [-2.002, 3.997, 5.713], [-6.006, 10.015, 7.268], [-1.984, 5.989, 7.266], [-6.003, 5.98, 7.276], [1.975, 1.998, 7.251], [-1.998, 1.999, 7.258], [-8.028, 10.084, 8.805], [-3.987, 5.89, 8.818], [-8.011, 5.989, 8.841], [0.017, 5.938, 8.826], [-0.009, 2.022, 8.82], [-3.967, 7.881, 10.058], [-8.055, 8.097, 10.04], [-3.9, 3.866, 10.17], [3.891, 4.08, 10.158], [0.045, 3.982, 10.194], [-6.022, 7.995, 11.498], [-1.957, 7.853, 11.484], [-10.072, 8.158, 11.466], [-1.892, 3.821, 11.616], [1.959, 4.055, 11.657], [-8.061, 6.02, 12.411], [-3.583, 5.608, 12.993], [-8.149, 10.098, 12.96], [0.044, 1.957, 13.202], [-6.215, 4.183, 13.722], [0.226, 5.868, 13.655], [-9.842, 7.803, 13.758], [-5.665, 7.637, 14.524], [-4.804, 4.936, 15.789], [-2.894, 6.835, 15.79], [-8.162, 8.19, 15.789], [-6.096, 10.206, 15.817], [0.462, 3.668, 15.584], [-1.596, 1.597, 15.581], [-2.134, 4.215, 15.694], [-7.464, 5.466, 15.739], [-8.771, 10.924, 15.652], [-0.169, 6.235, 17.244], [-10.82, 8.916, 16.872], [-5.437, 7.517, 17.656], [2.073, 4.004, 17.784], [-8.517, 6.631, 17.961], [-3.199, 5.246, 17.92], [-1.051, 3.057, 18.307], [-7.742, 9.798, 18.387], [-6.359, 4.398, 18.499], [1.569, 2.412, 19.873], [-4.972, 9.15, 20.273], [-3.765, 3.741, 20.164], [-0.33, 0.476, 19.891], [-7.044, 7.024, 20.257], [-1.661, 5.707, 20.002], [0.942, 5.024, 20.061], [-9.718, 7.714, 20.049], [-4.342, 6.346, 20.144]]}}, {"contact_face": "(311)", "contact_strains_percent": [3.9, -6.0], "area_angstrom2": 48.0, "formula": "Ga12In13Ir18La10P29", "electron_barrier_eV": 0.88, "hole_barrier_eV": 0.85, "interface_energy_J_per_m2": -0.11, "rough_electron_barriers_at_the_semiconductors_upper_and_lower_faces_from_the_field_in_its_middle_eV": [1.01, 0.75], "k_mesh": [6, 4, 1], "largest_force_eV_per_angstrom": 0.105, "relaxation_settled": true, "thickest_mixed_layer_angstrom": 2.7, "contact_atoms": 28, "contact_atoms_over_3.6_angstrom_from_the_semiconductors": 9, "structure_from_the_learned_potential": {"lattice_angstrom": [[4.002, 4.002, 0.0], [-8.004, 4.002, 0.0], [-1.488, 0.197, 36.73]], "species": ["La", "Ir", "Ir", "Ir", "La", "P", "P", "Ir", "La", "Ir", "P", "Ir", "P", "In", "In", "In", "In", "P", "P", "P", "Ga", "Ga", "Ga", "P", "P", "P", "In", "In", "In", "P", "P", "P", "Ga", "Ga", "Ga", "P", "P", "P", "In", "In", "In", "P", "P", "P", "Ga", "Ga", "Ga", "P", "P", "P", "In", "In", "In", "P", "P", "P", "Ga", "Ga", "La", "P", "Ga", "P", "P", "P", "La", "Ir", "Ir", "Ir", "La", "Ir", "Ir", "Ir", "Ir", "La", "La", "Ir", "La", "Ir", "Ir", "Ir", "La", "Ir"], "cartesian_positions_angstrom": [[-0.912, 1.758, -15.861], [-4.213, 6.758, -15.731], [0.008, 4.57, -15.655], [-6.24, 4.791, -15.545], [-3.697, 3.718, -14.762], [1.755, 3.136, -14.634], [-0.953, 5.109, -13.627], [1.491, 5.165, -13.408], [-3.28, 7.028, -13.031], [1.538, 1.831, -12.699], [-0.689, 2.084, -12.582], [-2.087, 3.851, -11.926], [-4.627, 4.194, -11.832], [0.633, 4.077, -11.106], [-1.868, 5.837, -10.05], [-5.878, 5.785, -9.977], [-2.071, 2.31, -9.73], [-3.916, 6.038, -8.414], [0.059, 1.946, -8.388], [-0.068, 6.032, -8.234], [-4.021, 4.06, -7.005], [-0.004, -0.009, -7.04], [0.032, 3.966, -7.025], [-6.02, 4.015, -5.712], [2.016, 3.995, -5.718], [-1.991, 3.995, -5.729], [-2.001, 6.003, -4.164], [2.001, 2.001, -4.164], [-2.001, 2.001, -4.164], [-4.002, 2.001, -2.616], [-4.002, 6.003, -2.616], [0.0, 2.001, -2.616], [-4.002, 4.002, -1.308], [0.0, 0.0, -1.308], [0.0, 4.002, -1.308], [-6.003, 4.002, 0.0], [2.001, 4.002, 0.0], [-2.001, 4.002, 0.0], [-2.001, 6.003, 1.549], [2.001, 2.001, 1.549], [-2.001, 2.001, 1.549], [-4.002, 2.001, 3.098], [-4.002, 6.003, 3.098], [0.0, 2.001, 3.098], [-4.002, 4.002, 4.406], [0.0, 0.0, 4.406], [0.0, 4.002, 4.406], [-5.994, 3.964, 5.704], [2.002, 4.027, 5.691], [-2.014, 4.0, 5.742], [1.992, 2.003, 7.176], [-2.06, 1.99, 7.3], [-2.046, 6.002, 7.322], [0.052, 1.966, 8.746], [-0.053, 5.933, 8.861], [-4.119, 6.11, 8.924], [-4.036, 3.986, 9.957], [-7.719, 4.153, 10.215], [0.895, 3.815, 10.856], [-5.793, 3.706, 11.615], [-2.442, 3.705, 11.686], [-0.91, 1.725, 11.94], [-5.61, 5.511, 12.844], [-0.919, 4.517, 13.236], [-3.924, 7.545, 13.72], [0.537, 2.671, 13.804], [-5.129, 2.68, 13.986], [-3.19, 4.543, 14.027], [-2.399, 1.702, 14.498], [-5.636, 5.124, 15.112], [-4.151, 3.385, 16.427], [1.979, 3.408, 16.394], [0.016, 1.394, 16.428], [-0.984, 4.273, 16.211], [-3.162, 6.494, 16.795], [-2.435, 1.791, 17.63], [-5.641, 4.959, 18.611], [3.299, 4.179, 18.726], [-2.81, 4.171, 18.821], [-0.8, 6.166, 18.821], [0.166, 3.277, 18.967], [-3.258, 6.484, 20.169]]}, "structure_relaxed_in_r2scan": {"lattice_angstrom": [[4.002, 4.002, 0.0], [-8.004, 4.002, 0.0], [-1.511, 0.131, 36.738]], "species": ["La", "Ir", "Ir", "Ir", "La", "P", "P", "Ir", "La", "Ir", "P", "Ir", "P", "In", "In", "In", "In", "P", "P", "P", "Ga", "Ga", "Ga", "P", "P", "P", "In", "In", "In", "P", "P", "P", "Ga", "Ga", "Ga", "P", "P", "P", "In", "In", "In", "P", "P", "P", "Ga", "Ga", "Ga", "P", "P", "P", "In", "In", "In", "P", "P", "P", "Ga", "Ga", "La", "P", "Ga", "P", "P", "P", "La", "Ir", "Ir", "Ir", "La", "Ir", "Ir", "Ir", "Ir", "La", "La", "Ir", "La", "Ir", "Ir", "Ir", "La", "Ir"], "cartesian_positions_angstrom": [[-0.932, 1.793, -15.798], [-4.161, 6.824, -15.762], [0.014, 4.626, -15.636], [-6.23, 4.819, -15.578], [-3.708, 3.713, -14.73], [1.795, 3.133, -14.651], [-0.946, 5.113, -13.59], [1.502, 5.132, -13.334], [-3.295, 7.028, -13.021], [1.527, 1.865, -12.704], [-0.686, 2.065, -12.525], [-2.112, 3.824, -11.925], [-4.649, 4.162, -11.887], [0.608, 4.042, -11.055], [-1.89, 5.808, -10.06], [-5.88, 5.75, -10.001], [-2.068, 2.283, -9.713], [-3.924, 6.031, -8.417], [0.069, 1.927, -8.376], [-0.089, 6.027, -8.241], [-4.019, 4.053, -7.009], [-0.004, -0.024, -7.039], [0.035, 3.957, -7.033], [-6.018, 4.014, -5.709], [2.015, 3.995, -5.717], [-1.991, 3.996, -5.732], [-2.001, 6.003, -4.164], [2.001, 2.001, -4.164], [-2.001, 2.001, -4.164], [-4.002, 2.001, -2.616], [-4.002, 6.003, -2.616], [0.0, 2.001, -2.616], [-4.002, 4.002, -1.308], [0.0, 0.0, -1.308], [0.0, 4.002, -1.308], [-6.003, 4.002, 0.0], [2.001, 4.002, 0.0], [-2.001, 4.002, 0.0], [-2.001, 6.003, 1.549], [2.001, 2.001, 1.549], [-2.001, 2.001, 1.549], [-4.002, 2.001, 3.098], [-4.002, 6.003, 3.098], [0.0, 2.001, 3.098], [-4.002, 4.002, 4.406], [0.0, 0.0, 4.406], [0.0, 4.002, 4.406], [-5.994, 3.97, 5.702], [2.002, 4.04, 5.688], [-2.013, 4.009, 5.739], [2.006, 2.014, 7.172], [-2.056, 2.003, 7.303], [-2.039, 6.008, 7.321], [0.062, 2.006, 8.729], [-0.054, 5.964, 8.87], [-4.104, 6.121, 8.909], [-4.049, 4.021, 9.983], [-7.713, 4.178, 10.178], [0.824, 3.867, 10.855], [-5.835, 3.673, 11.609], [-2.427, 3.73, 11.707], [-0.885, 1.735, 11.961], [-5.594, 5.461, 12.85], [-0.918, 4.49, 13.273], [-3.921, 7.53, 13.721], [0.552, 2.669, 13.819], [-5.13, 2.639, 14.07], [-3.195, 4.492, 14.069], [-2.378, 1.678, 14.516], [-5.644, 5.075, 15.115], [-4.131, 3.387, 16.499], [1.974, 3.397, 16.418], [0.026, 1.37, 16.432], [-0.955, 4.272, 16.223], [-3.142, 6.454, 16.758], [-2.397, 1.796, 17.67], [-5.646, 4.998, 18.575], [3.342, 4.143, 18.704], [-2.808, 4.156, 18.831], [-0.809, 6.153, 18.831], [0.16, 3.262, 18.996], [-3.214, 6.499, 20.112]]}}], "notes_on_the_results": {"notes": ["in cells 1, 2 and 3 the two interfaces together are rich in the semiconductor's anions, as the search could choose among a face's endings and add atoms; a real contact with fewer to draw on could have another barrier", "in 2 of its 3 cells the two crystals have mixed, so the interface isn't abrupt: the barrier there is that of the mixed layer found, and not of the contact's own crystal and face, and the interface energy includes the heat of that reaction, as far as this thin cell and short search let it go", "the search could add or remove atoms at the chemical potentials given, as if from a reservoir, and the interface energy includes what that gained; had the two crystals been their only source, with pure elements left over or the alloy's proportions shifted, the same cells would give 0.37 J/m², or less if those elements reacted in turn", "along (001) this ordered alloy is a stack of pure planes, and the search tried only three of each face's four endings, so which parent compound's layer meets the contact, and a surplus of up to a plane, may come from that limit or from only a slight preference"]}, "run_times": ["structure search with the learned potential PET-MAD, 3 runs (82 to 135 atoms): 417 to 639 s each on 16 vCPUs (AMD EPYC, Intel Xeon).", "r²SCAN relaxation in our DFT code, 3 runs (82 to 135 atoms): 155 to 250 s each on 16 vCPUs (AMD EPYC, Intel Xeon).", "r²SCAN single point in our DFT code (106 atoms): 800 s on 16 vCPUs (Intel Xeon).", "r²SCAN single point in our DFT code, 2 runs (82 to 135 atoms): 96 to 167 s each on 16 vCPUs (AMD EPYC)."]}